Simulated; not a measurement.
{"formula": "CeOI", "space_group": "P4/nmm", "property": "effective masses", "method": {"name": "r²SCAN+rVV10 without spin–orbit coupling or phonons, as the bare bands' conductivity masses, averaged over each edge's carriers at 300 K", "program": "The DFT code and BoltzTraP2 26.3.1", "known_error": "We have no test on magnets or on bands as narrow as its holes', whose masses depend strongly on the functional, and whose real carriers often hop as small polarons."}, "notes": ["A carrier's mass is the harmonic mean over directions.", "The distance to the next band is the least at one k-point, among the states within 0.1 eV of the edge.", "The masses are averaged over magnetic domains.", "A density-of-states mass is that of one band with both spins which would hold as many carriers.", "Spin–orbit coupling on its heavy atoms can change the masses markedly.", "The moments are held in their order, which a real crystal may have lost at 300 K. Another order, even of nearly the same energy, can halve or double a heavy mass.", "Values are capped at 50 mₑ. A heavier mass is only rough, and the interpolation's noise can make it far too light.", "Coordinates of k are in the reciprocal axes of the conventional cell.", "The remaining notes are on the crystal's structure and ground state.", "r²SCAN leaves the 4f electron of trivalent Ce at the Fermi level, which can make an insulator a metal. A partly filled 4f shell has several states in r²SCAN, and a calculation can end in one that is up to 0.1 eV per atom above the lowest.", "Beside the open 4f shell of trivalent Ce, Eu or Yb, the gap in r²SCAN+rVV10 usually opens at the 4f levels, and was 4 to 8 times too narrow in our tests on five oxides.", "r²SCAN+rVV10 can choose the wrong magnetic order, or give one to a crystal that really has none."], "caution": "Some of these results are doubtful; see the notes after them.", "values": {"electron_mass_mₑ": 2.5, "electron_masses_by_direction_mₑ": {"in the ab plane": 1.7, "along c": "over 50"}, "electron_density_of_states_mass_mₑ": 1.9, "effective_density_of_conduction_states_at_300_K_per_cm3": 6.5e+19, "conduction_bottom_at": "Γ", "distance_to_the_next_conduction_band_of_its_spin_eV": 0.08, "distance_to_the_conduction_bottom_of_the_other_spin_eV": 0.58, "hole_mass_mₑ": 17, "hole_masses_by_direction_mₑ": {"in the ab plane": 11, "along c": "over 50"}, "hole_density_of_states_mass_mₑ": 7.8, "effective_density_of_valence_states_at_300_K_per_cm3": 5.5e+20, "valence_top_at": "Γ", "distance_to_the_next_valence_band_of_its_spin_eV": 0.0, "distance_to_the_valence_top_of_the_other_spin_eV": 2.37}, "structure": {"origin_choice": 2, "cell": {"a": 4.108, "c": 9.112}, "sites": [["Ce", "2c", 0.25, 0.25, 0.1283], ["O", "2a", 0.75, 0.25, 0], ["I", "2c", 0.25, 0.25, 0.6682]], "relaxed_in": "r²SCAN+rVV10", "starting_structure": "a calculated one from the Open Quantum Materials Database"}, "ground_state": {"method": "r²SCAN+rVV10", "program": "dft", "energy_above_hull_meV_per_atom": 0, "magnetic_order": "ferromagnetic", "kind_of_order_is_decided_in_this_method": false}, "notes_on_the_results": {"notes": ["Electrons, whose edge lies at Γ: 1.69 mₑ in the ab plane and 57 along c, with a harmonic mean of 2.50. Their density-of-states mass, that of one band with both spins which would hold as many carriers as all their valleys do, is 1.88 mₑ. At the edge's own wavevector, the next band of its spin lies 0.13 eV higher. Among the states within 0.1 eV of the edge, that vertical distance falls to about 0.08 eV. The other spin's edge lies about 0.58 eV higher.", "Holes, whose edge lies at Γ: 11.0 mₑ in the ab plane and 5700 along c, with a harmonic mean of 16.6. Their density-of-states mass, that of one band with both spins which would hold as many carriers as all their valleys do, is 7.82 mₑ. At the edge's own wavevector, the next band of its spin lies 0.12 eV lower. Among the states within 0.1 eV of the edge, that vertical distance falls to zero. The other spin's edge lies about 2.37 eV lower.", "HSE06 puts the conduction bottom near k = (0.4, 0.33, 0), so the electrons' masses may differ from these.", "HSE06 puts the valence top at M, so the holes' masses may differ from these.", "The gap of these bands, 0.54 eV, is well under HSE06's, 3.59, so their edges may be other states than the real ones, or have other shapes.", "The conduction band may be cerium's 4f, which r²SCAN misplaces.", "The remaining notes are on the crystal's structure and ground state.", "The magnetic order is undecided, since no other order was obtained on this structure.", "A distortion to a lower symmetry strains the crystal by up to 0.2% and shifts atoms by up to 0.02 Å, which is averaged out in the structure that is given."]}, "run_times": {"this_property": ["r²SCAN+rVV10 single point with band energies, 6 runs (6 atoms, 252 k-points, spin-polarised): from 66 s (bands at 105 k-points) to 3.1 min (bands at 320 k-points) on 16 vCPUs, summing to 12 min.", "BoltzTraP2, band interpolation and Boltzmann transport (6 atoms, 8 bands, 332 irreducible k-points): 11 s on 4 vCPUs (AMD EPYC).", "Together these used 3.2 vCPU-hours."]}}